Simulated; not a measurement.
{"formula": "BaMo2O5(SeO3)2", "space_group": "Cmc2_1", "property": "spontaneous polarisation and its reversal", "method": {"name": "r²SCAN, by the Berry phase along a path from a relaxed non-polar structure, at 0 K", "program": "The DFT code, with our own scripts for that structure, the path, the branch and the barrier", "known_error": "In our tests on 22 ferroelectric phases, the polarisation at 0 K was typically 28% from the one measured at finite temperature and usually too high, by half or more in all five with barriers under 5 meV per atom. At worst it was 6.6 times the measured one in SrBi₂Ta₂O₉ and 3.5 times in Sn₂P₂S₆, or 1.9 and 2.3 times other published values, which we took up only after seeing those misses. No measurement tests the barrier or the field."}, "notes": ["The polarisation by this route is the change from the reference, a non-polar structure halfway to the reversed crystal, on the one branch that the Berry phase follows over 7 points of a path from there to the crystal, which are interpolated and not relaxed. It is the charge that this route carries, and one that moves other atoms, or turns whole molecules, can give another size or the opposite sign.", "The reference was relaxed with its symmetry held, and is given with its own axes, origin and order of sites.", "The ideal field comes from the path's steepest slope of the energy against the polarisation, with the whole crystal turning over at once. Real crystals switch at far lower fields, by moving the walls between domains, if they don't break down first.", "The remaining notes are on the crystal's structure and ground state.", "The gap in r²SCAN is typically 20 to 30% too narrow, by our tests."], "caution": "Some of these results are doubtful; see the notes after them.", "structure": {"cell": {"a": 15.847, "b": 7.99, "c": 7.847}, "sites": [["Ba", "4a", 0, 0.2281, 0], ["Mo", "8b", 0.1082, 0.2661, 0.4886], ["Se", "8b", 0.2087, 0.0849, 0.1384], ["O", "4a", 0, 0.184, 0.4106], ["O", "8b", 0.0897, 0.2422, 0.7026], ["O", "8b", 0.0915, 0.4757, 0.4582], ["O", "8b", 0.1409, 0.2263, 0.2258], ["O", "8b", 0.1424, 0.0066, 0.9886], ["O", "8b", 0.2354, 0.2784, 0.5095]], "relaxed_in": "r²SCAN", "starting_structure": "a calculated one from the Materials Project"}, "values": {"spontaneous_polarisation_μC_per_cm2": null, "switching_barrier_upper_bound_meV_per_atom": 285, "polar_well_depth_upper_bound_meV_per_atom": 180, "ideal_switching_field_upper_bound_MV_per_cm": 350, "polarisation_by_this_route_μC_per_cm2": 28.0, "its_components_along_the_axes_μC_per_cm2": {"c": -28.0}, "quanta_between_branches_μC_per_cm2": {"c": 25.3}, "shifts_along_the_polarisation_Å": {"Ba": -0.23, "Mo": -0.14, "Se": 0.65, "O1": 0.47, "O2": 0.1, "O3": 0.1, "O4": 0.0, "O5": -0.14, "O6": -0.3}, "reference_band_gap_eV": 2.63, "reference_energy_above_the_crystal_meV_per_atom": 180, "reference_structure": {"space_group": "Cmcm", "cell": {"a": 17.268, "b": 7.654, "c": 7.662}, "sites": [["Ba", "4c", 0, 0.1937, 0.25], ["Mo", "8g", 0.1094, 0.7184, 0.25], ["Se", "8e", 0.1722, 0, 0], ["O", "4c", 0, 0.8151, 0.25], ["O", "8g", 0.0784, 0.5053, 0.25], ["O", "8g", 0.1432, 0.0021, 0.25], ["O", "8g", 0.2088, 0.6891, 0.25], ["O", "16h", 0.1125, 0.1842, 0.505]]}}, "ground_state": {"method": "r²SCAN", "program": "dft", "energy_above_hull_meV_per_atom": 0, "magnetic_order": "none"}, "notes_on_the_results": {"notes": ["The polarisation is given as this route's and not as the crystal's, since the route carries so little charge for its barrier that a field is unlikely to drive it.", "The shifts of the crystal's sites run from the reference to the crystal, and are measured from the mean of the O atoms. The largest shift in any direction is 1.10 Å, of Se.", "The path has a hump, 52% of the way from the crystal to the reference. It may be far smaller or absent on a better path, and another route could be easier. Without the hump, the barrier would be the reference's own height.", "The path has a gap at every point that was calculated.", "Another reference, in space group Cmce, lies 390 meV per atom above the crystal. Its unrelaxed path's barrier is 548 meV per atom. It gives the same polarisation.", "The search went on to far references, which take a large shear, or a shift of over 1.2 Å for some atom or 0.56 Å as a root mean square, but any that DFT was given couldn't be relaxed, or changed too far as it relaxed.", "Of three far references that were found, DFT was given only the nearest two."]}, "run_times": {"this_property": ["r²SCAN relaxation, 9 runs (32 atoms): from 11 s (3×3×3 k-mesh, 2 steps) to 67 s (96 k-points, 8 steps) on 16 vCPUs (AMD EPYC), summing to 5.3 min.", "r²SCAN single point, 2 runs (32 atoms): 13 s (90 k-points) and 19 s (75 k-points) on 16 vCPUs (AMD EPYC).", "r²SCAN single point with band energies, 5 runs (32 atoms, 3×3×3 k-mesh): from 9 s (bands at 9 k-points) to 19 s (bands at 48 k-points) on 16 vCPUs (AMD EPYC), summing to 70 s.", "r²SCAN single point with Berry-phase polarisation, 13 runs (32 atoms, 4×4×4 k-mesh): 69 s to 2.3 min each on 16 vCPUs, summing to 19 min.", "The learned potential PET-OMat, screening of polarisation-switching paths (32 atoms, 3 paths): 27 s on 4 vCPUs (Intel Xeon).", "Together these used 7.0 vCPU-hours."]}}